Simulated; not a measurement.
{"material": "amorphous SiO₂/largely crystalline HfO₂ with an oxide layer of 75% V and 25% Ge", "family": "dipole layers between amorphous silica and largely crystalline hafnia", "design": {"dopant": "Ge", "codopant": "V", "share": 75}, "added_cations_1e14_per_cm2": {"Ge": 1.81, "V": 5.44}, "method": "Learned potentials made this structure. NEP89 quenched the two films, and PET-MAD relaxed them, and then, with every mass set to 25 u, melted the middle of the stack at 5000 K, held it at 3200 K for 4.5 ps, cooled it to 1400 K in 9 ps and then to 100 K, and relaxed it. r²SCAN at 500 eV (PAW, Γ point, dipole correction) then relaxed it for up to 12 steps, towards 0.12 eV/Å. Atoms tagged 0 stayed where the potentials put them, and those tagged 2 moved as one body. The undoped stacks' and crystalline oxides' values were calculated beforehand in the DFT code, with the same PAW files. A threshold shift is the vacuum step of a blank, which is the same stack with a layer of HfO₂, less this stack's.", "check_against_measurements": "This method missed its check: for six elements, differences between mean shifts were 0.32 V off, where 0.25 was allowed and predicting no change gives 0.44. That supports a large change's direction, and not its size. The other quantities are unchecked. No measured shift was compared for Ge. No measured shift was compared for V.", "limits": "There is no silicon channel, gate metal or fixed charge, and the layer was put at the interface by hand. The potentials have no explicit long-range electrostatics. PET-MAD's energies favour large dipoles more than r²SCAN's do, so it probably exaggerates differences between layers. The slab's free faces can set its gap. The melt's height is fixed by an assumed volume for each oxide, which the added thickness mostly repeats.", "note": "This is one small glass. Its step scatters from glass to glass by 0.6 to 1.2 V, depending on the layer, so only the mean of many is a prediction. A state's shares are as the DFT code divides it among the atoms, and another division would give other shares.", "zero_of_the_shifts": "The blank only adds HfO₂ to HfO₂, which should shift nothing, yet its vacuum step lies 0.26 ± 0.05 V from that of the stack with no layer, for an unknown cause. So the zero of these shifts is unsure by about that much, and those from the blank were mostly more negative than the measured ones.", "threshold_shift_of_all_cells_V": {"mean": -0.283, "standard_error": 0.065, "cells": 126, "mean_from_the_stack_with_no_layer": -0.012}, "r2SCAN": {"vacuum_step_hafnia_less_silica_eV": -0.496, "slab_gap_eV": 2.227, "highest_filled_state_shares": {"Si": 0.0, "O": 0.95, "Hf": 0.05, "Ge": 0.0, "V": 0.0}, "lowest_empty_state_shares": {"Si": 0.0, "O": 0.27, "Hf": 0.01, "Ge": 0.03, "V": 0.69}, "threshold_shift_V": -1.596, "largest_force_left_eV_per_angstrom": 0.07, "dopants": {"Ge": {"effective_coordination_number": 3.99, "oxygen_bond_angstrom": 1.745, "share_of_its_oxygens_on_Si": 0.5, "share_of_its_oxygens_on_Hf": 0.0}, "V": {"effective_coordination_number": 3.76, "oxygen_bond_angstrom": 1.698, "share_of_its_oxygens_on_Si": 0.24, "share_of_its_oxygens_on_Hf": 0.38}}, "Si_O_Si_bridges": 43, "oxygens_on_one_Si": 10, "O_O_bonds": 0}, "structure_from_the_learned_potentials": {"cell_angstrom": [10.5, 10.5, 30.0], "elements": "Si O Si Si Si O O O O Si O O Si O O O O O Si O O Si O O Si Si O Si O Si O O O O Si O O Si O Si O O O Si Si O Si Si Si O Si O O O Si O O O O O O O O Si O O O O O Si O O O Hf Hf Hf Hf Hf Hf O Hf O Hf O O O O O Hf Hf O O O O Hf O O O Hf O O O O O Hf O O O O Hf Hf Hf Hf O O O O O O O O Hf O Hf O O O Hf O O O O Hf O O O O Hf O Hf O O Hf O O Ge O O O V O Ge V V O O O O V O O V O O O O O V O O O", "tags": "111101100011101111100011001001100010010001111001001111000110010000110111121221211111212122211222211112121211212212112211112112211122112222221222111111111111111111111111111", "positions_angstrom": [[9.376, 8.665, 11.665], [8.768, 10.13, 11.606], [6.674, 8.254, 11.825], [2.666, 7.903, 9.406], [8.864, 7.868, 6.438], [9.818, 1.996, 11.878], [0.874, 3.9, 12.264], [5.533, 2.681, 6.775], [7.373, 4.471, 6.135], [2.384, 2.802, 8.991], [0.34, 8.913, 12.308], [9.315, 4.061, 10.416], [5.045, 5.604, 11.85], [10.433, 10.126, 8.666], [3.312, 9.394, 9.465], [8.607, 1.366, 9.736], [9.49, 7.947, 10.207], [3.208, 1.622, 9.751], [8.094, 7.499, 9.482], [9.747, 3.645, 5.487], [7.304, 3.575, 8.58], [9.928, 2.061, 5.867], [5.499, 7.163, 12.011], [0.316, 6.461, 12.578], [4.35, 5.27, 8.895], [6.373, 3.944, 7.286], [2.111, 7.543, 10.875], [0.784, 9.171, 7.654], [3.167, 4.187, 8.776], [3.102, 6.23, 13.885], [3.544, 5.511, 12.475], [6.188, 0.344, 5.757], [8.029, 0.079, 7.602], [1.421, 7.861, 8.34], [0.024, 3.214, 11.075], [2.064, 2.247, 7.528], [4.922, 0.519, 8.109], [5.802, 0.577, 12.071], [10.311, 8.581, 6.517], [8.949, 4.845, 6.268], [3.718, 6.763, 8.975], [2.458, 7.681, 13.489], [8.163, 7.843, 12.396], [8.496, 4.558, 9.13], [4.116, 0.31, 9.473], [1.906, 10.106, 6.971], [2.13, 1.106, 6.394], [8.553, 1.171, 11.332], [5.07, 1.144, 6.609], [5.334, 5.141, 7.627], [1.353, 1.446, 15.94], [6.203, 9.593, 12.596], [5.231, 0.302, 10.61], [7.8, 5.924, 9.651], [7.746, 10.481, 5.996], [3.649, 1.097, 5.811], [9.071, 6.394, 5.763], [5.094, 5.03, 10.349], [6.028, 4.891, 12.963], [9.815, 1.931, 7.496], [0.899, 1.515, 5.396], [7.315, 9.48, 15.979], [9.45, 4.824, 7.825], [9.256, 0.728, 8.435], [8.181, 7.773, 7.923], [7.981, 8.925, 5.557], [6.43, 4.811, 15.788], [7.113, 1.546, 11.967], [8.751, 1.072, 5.279], [1.375, 7.678, 12.287], [6.895, 8.341, 10.2], [1.039, 2.94, 9.863], [1.606, 7.779, 17.143], [7.054, 9.147, 24.292], [5.315, 7.62, 19.362], [8.804, 6.563, 23.193], [5.301, 1.311, 23.19], [3.609, 4.811, 20.546], [5.302, 6.56, 23.194], [7.118, 1.334, 19.323], [7.027, 4.981, 20.662], [7.156, 7.112, 14.587], [9.008, 2.202, 19.163], [1.857, 6.262, 21.006], [1.8, 10.442, 24.661], [8.626, 3.795, 20.42], [0.057, 5.154, 22.714], [0.038, 6.446, 19.15], [0.053, 9.149, 24.292], [1.802, 6.561, 23.197], [0.049, 10.403, 22.708], [1.798, 1.004, 21.09], [1.838, 3.779, 20.832], [3.55, 10.398, 22.706], [0.053, 3.897, 24.294], [7.054, 2.424, 22.902], [1.8, 2.748, 24.718], [5.266, 6.288, 21.066], [8.675, 7.497, 19.3], [3.567, 3.4, 19.046], [1.068, 10.35, 16.292], [8.804, 7.998, 24.72], [3.617, 6.168, 19.042], [5.302, 10.439, 24.663], [7.078, 10.219, 20.571], [0.054, 7.68, 22.902], [8.786, 3.441, 17.299], [5.226, 8.153, 17.201], [8.8, 10.44, 24.667], [3.482, 10.062, 20.612], [8.804, 1.312, 23.192], [3.553, 9.147, 24.291], [0.042, 10.227, 20.655], [1.802, 8.001, 24.721], [5.234, 0.996, 21.046], [10.027, 8.93, 18.21], [7.054, 10.397, 22.707], [3.552, 7.673, 22.905], [5.326, 9.026, 20.847], [8.782, 6.302, 21.051], [7.042, 8.807, 19.063], [5.119, 2.05, 19.268], [0.052, 2.431, 22.9], [1.837, 2.311, 19.289], [7.341, 2.194, 15.295], [7.053, 7.674, 22.903], [8.799, 5.189, 24.664], [1.976, 7.362, 19.251], [8.901, 9.012, 20.674], [1.584, 8.94, 20.518], [5.302, 2.747, 24.717], [3.549, 5.146, 22.711], [0.077, 4.915, 20.527], [5.492, 3.706, 20.538], [7.05, 5.148, 22.709], [3.552, 2.424, 22.903], [5.3, 5.189, 24.666], [3.551, 3.896, 24.294], [8.804, 2.748, 24.72], [1.8, 1.313, 23.189], [4.551, 10.116, 15.204], [5.303, 7.998, 24.717], [7.053, 3.895, 24.292], [1.802, 5.19, 24.673], [4.665, 1.284, 12.965], [4.026, 1.152, 14.57], [4.398, 6.403, 14.82], [9.838, 8.327, 15.383], [8.884, 1.068, 21.059], [8.923, 2.218, 16.196], [1.896, 2.188, 17.211], [6.01, 5.826, 14.461], [0.394, 8.848, 16.772], [5.592, 9.645, 16.574], [8.887, 0.966, 17.233], [6.053, 3.082, 17.691], [2.324, 1.375, 14.614], [0.14, 0.977, 19.123], [6.102, 3.147, 16.06], [1.912, 5.338, 14.564], [8.267, 7.173, 17.126], [0.476, 5.014, 13.551], [3.443, 0.889, 19.152], [5.454, 0.383, 17.621], [4.609, 2.603, 15.407], [3.559, 8.664, 19.125], [10.472, 2.098, 15.339], [8.148, 7.988, 15.736], [0.163, 3.509, 19.07], [6.99, 6.246, 19.13], [9.619, 4.721, 14.32]]}, "structure_after_r2SCAN": {"cell_angstrom": [10.5, 10.5, 30.0], "elements": "Si O Si Si Si O O O O Si O O Si O O O O O Si O O Si O O Si Si O Si O Si O O O O Si O O Si O Si O O O Si Si O Si Si Si O Si O O O Si O O O O O O O O Si O O O O O Si O O O Hf Hf Hf Hf Hf Hf O Hf O Hf O O O O O Hf Hf O O O O Hf O O O Hf O O O O O Hf O O O O Hf Hf Hf Hf O O O O O O O O Hf O Hf O O O Hf O O O O Hf O O O O Hf O Hf O O Hf O O Ge O O O V O Ge V V O O O O V O O V O O O O O V O O O", "tags": "111101100011101111100011001001100010010001111001001111000110010000110111121221211111212122211222211112121211212212112211112112211122112222221222111111111111111111111111111", "positions_angstrom": [[9.486, 8.595, 11.723], [8.927, 10.079, 11.664], [6.791, 8.113, 11.864], [2.66, 7.894, 9.424], [8.864, 7.868, 6.438], [9.789, 2.002, 11.893], [0.993, 3.806, 12.208], [5.533, 2.681, 6.775], [7.373, 4.471, 6.135], [2.384, 2.802, 8.991], [0.44, 8.766, 12.413], [9.345, 4.048, 10.411], [5.194, 5.43, 11.831], [10.433, 10.126, 8.666], [3.29, 9.395, 9.469], [8.608, 1.3, 9.768], [9.562, 7.908, 10.236], [3.228, 1.631, 9.746], [8.166, 7.484, 9.49], [9.747, 3.645, 5.487], [7.304, 3.575, 8.58], [9.928, 2.061, 5.867], [5.693, 6.959, 12.034], [0.467, 6.32, 12.711], [4.35, 5.27, 8.895], [6.373, 3.944, 7.286], [2.14, 7.487, 10.897], [0.784, 9.171, 7.654], [3.167, 4.187, 8.776], [3.326, 6.063, 13.886], [3.693, 5.359, 12.452], [6.188, 0.344, 5.757], [8.029, 0.079, 7.602], [1.421, 7.861, 8.34], [0.038, 3.174, 11.067], [2.064, 2.247, 7.528], [4.922, 0.519, 8.109], [5.814, 0.412, 12.145], [10.311, 8.581, 6.517], [8.949, 4.845, 6.268], [3.718, 6.763, 8.975], [2.668, 7.52, 13.498], [8.279, 7.768, 12.459], [8.51, 4.542, 9.134], [4.121, 0.304, 9.49], [1.906, 10.106, 6.971], [2.13, 1.106, 6.394], [8.574, 1.091, 11.369], [5.07, 1.144, 6.609], [5.334, 5.141, 7.627], [1.521, 0.756, 16.254], [6.25, 9.426, 12.606], [5.171, 0.259, 10.689], [7.843, 5.917, 9.662], [7.746, 10.481, 5.996], [3.649, 1.097, 5.811], [9.071, 6.394, 5.763], [5.154, 4.963, 10.295], [6.158, 4.594, 12.869], [9.815, 1.931, 7.496], [0.899, 1.515, 5.396], [7.539, 8.783, 16.174], [9.45, 4.824, 7.825], [9.256, 0.728, 8.435], [8.181, 7.773, 7.923], [7.981, 8.925, 5.557], [6.463, 4.161, 15.73], [7.12, 1.386, 12.012], [8.751, 1.072, 5.279], [1.496, 7.544, 12.369], [6.987, 8.31, 10.246], [1.011, 2.876, 9.823], [1.858, 7.081, 17.456], [7.302, 8.451, 24.613], [5.558, 6.96, 19.672], [9.052, 5.867, 23.514], [5.55, 0.616, 23.512], [3.853, 4.14, 20.86], [5.55, 5.865, 23.516], [7.348, 0.69, 19.629], [7.269, 4.319, 20.984], [7.514, 6.436, 14.683], [9.25, 1.523, 19.509], [2.105, 5.586, 21.315], [2.049, 9.746, 24.983], [8.861, 3.121, 20.749], [0.305, 4.459, 23.035], [0.277, 5.774, 19.461], [0.301, 8.454, 24.614], [2.05, 5.866, 23.519], [0.297, 9.708, 23.03], [2.051, 0.324, 21.397], [2.075, 3.107, 21.141], [3.799, 9.703, 23.028], [0.301, 3.202, 24.616], [7.302, 1.729, 23.224], [2.048, 2.052, 25.04], [5.516, 5.616, 21.38], [8.911, 6.82, 19.597], [3.795, 2.735, 19.359], [1.286, 9.659, 16.621], [9.052, 7.303, 25.041], [3.867, 5.497, 19.358], [5.55, 9.744, 24.985], [7.317, 9.552, 20.876], [0.302, 6.984, 23.224], [8.983, 2.702, 17.629], [5.43, 7.596, 17.471], [9.049, 9.745, 24.989], [3.732, 9.406, 20.919], [9.052, 0.616, 23.514], [3.801, 8.452, 24.612], [0.292, 9.55, 20.987], [2.05, 7.306, 25.042], [5.472, 0.326, 21.334], [10.216, 8.22, 18.448], [7.303, 9.702, 23.028], [3.8, 6.978, 23.227], [5.58, 8.355, 21.156], [9.022, 5.629, 21.359], [7.283, 8.148, 19.362], [5.366, 1.401, 19.544], [0.3, 1.736, 23.221], [2.073, 1.639, 19.598], [7.462, 1.51, 15.645], [7.302, 6.978, 23.225], [9.048, 4.494, 24.986], [2.226, 6.686, 19.564], [9.156, 8.333, 20.958], [1.814, 8.268, 20.806], [5.551, 2.052, 25.038], [3.797, 4.451, 23.032], [0.314, 4.246, 20.846], [5.744, 3.038, 20.82], [7.298, 4.452, 23.03], [3.8, 1.729, 23.225], [5.549, 4.493, 24.988], [3.799, 3.2, 24.616], [9.052, 2.053, 25.042], [2.048, 0.618, 23.51], [4.816, 9.528, 15.37], [5.551, 7.303, 25.039], [7.301, 3.2, 24.614], [2.05, 4.495, 24.995], [4.734, 0.961, 13.207], [4.179, 0.551, 14.809], [4.667, 6.136, 14.781], [10.099, 7.602, 15.664], [9.119, 0.383, 21.373], [9.062, 1.455, 16.546], [2.079, 1.515, 17.509], [6.203, 5.322, 14.478], [0.634, 8.131, 17.057], [5.83, 9.043, 16.786], [9.05, 0.21, 17.581], [6.22, 2.578, 17.947], [2.469, 0.694, 14.908], [0.371, 0.29, 19.438], [6.236, 2.542, 16.31], [2.147, 5.165, 14.575], [8.412, 6.475, 17.35], [0.699, 4.826, 13.6], [3.7, 0.218, 19.44], [5.731, -0.204, 17.829], [4.73, 1.929, 15.772], [3.805, 7.992, 19.45], [10.605, 1.365, 15.679], [8.387, 7.29, 15.959], [0.39, 2.837, 19.393], [7.235, 5.579, 19.434], [9.918, 4.425, 14.433]]}, "run_times": ["melt and quench of 2 cells with the learned potential PET-MAD, 64 runs (171 atoms): 2,425 to 5,981 s each on 4 vCPUs (AMD EPYC, Intel Xeon).", "r²SCAN relaxation, 128 runs (171 atoms): 120 to 1,253 s each on 16 vCPUs (AMD EPYC, Intel Xeon).", "HSE06 single point, 4 runs (171 atoms): 640 to 1,909 s each on 16 vCPUs (AMD EPYC, Intel Xeon)."]}